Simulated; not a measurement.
{"formula": "La2Co3IrP4", "space_group": "P-4m2", "property": "magnetocrystalline anisotropy and orbital moments", "method": {"name": "r²SCAN with spin–orbit coupling, in the projected form, by second variation, summed by tetrahedra", "program": "dft", "known_error": "On 20 ferromagnetic metals in our tests, given their measured structures and orders, it had the measured easy direction for 16 and the anisotropy constant within a factor of two for 10, but another order can reverse its sign. r²SCAN has no unique form for spins that can tilt. On 60 random magnets with small cells, in the DFT code but with smearing, older PAW data and coarser k-meshes, the spin–orbit part in its multicollinear form, which we trust less, differed from the projected form's by a median of 21%, and had the other sign for 6. In the projected form, second variation came within 10% of self-consistent runs for 56 of the 58 of those that had both."}, "notes": ["With so heavy an element, second variation can be a third off a self-consistent result.", "The anisotropy is for 0 K, and includes the dipolar energy. We haven't tested the orbital moments against measurements.", "The remaining notes are on the crystal's structure and ground state.", "r²SCAN puts the magnetic metals Cr, Fe and Co too low in energy beside many of their compounds, so one that has been made can seem unstable, most of all where that element is among its competing phases.", "r²SCAN can give a metal moments that are too large, or that the real one lacks, and can choose the wrong order."], "values": {"anisotropy_constant_MJ_per_m3": 1.39, "anisotropy_energy_meV_per_magnetic_atom": 1.3, "easy_axis": "c", "direction_is_clear_of_the_k_point_error": true, "orbital_moments_μB": {"spins along c": {"Co1": 0.029}, "spins along [110]": {"Co1": 0.036}}}, "structure": {"cell": {"a": 4.081, "c": 9.32}, "sites": [["La", "2g", 0, 0.5, 0.262], ["Co", "1a", 0, 0, 0], ["Co", "2g", 0, 0.5, 0.6064], ["Ir", "1b", 0.5, 0.5, 0], ["P", "1c", 0.5, 0.5, 0.5], ["P", "1d", 0, 0, 0.5], ["P", "2g", 0, 0.5, 0.8641]], "relaxed_in": "r²SCAN", "starting_structure": "a calculated one from the Alexandria database"}, "ground_state": {"method": "r²SCAN", "program": "dft", "energy_above_hull_meV_per_atom": 54, "magnetic_order": "antiferromagnetic"}, "notes_on_the_results": {"notes": ["In the calculated order, spins are opposed in all of the Co1–Co1 pairs at 4.08 Å and in none at 5.77 Å. An element's sites are numbered as they come in the structure. The real crystal's pattern can be another.", "Spin–orbit coupling is added to the collinear state by second variation. In r²SCAN the spin moments within atomic spheres are Co1 ±1.20 μB.", "The easy axis is c. Spins at right angles to it, along [110], cost 1.35 meV per magnetic atom more, so K = 1.39 MJ/m³, to within about 0.10 from the k-points and how they are summed.", "In meV per magnetic atom, the energy along [110] less that along c is made of +1.22 from spin–orbit coupling in second variation with smearing, +0.12 from removing the smearing and +0.00 from the dipolar fields between the atoms (without a sample's shape). Half the change in each element's spin–orbit energy is La +0.05, Co −0.17, Ir +1.42, P −0.01. That splits what two elements cause together equally between them, and would add up to the first part if second order were exact.", "Orbital moments are means over a site's atoms, projected on orthogonalised (Löwdin) atomic orbitals, in second variation, and positive where parallel to the atom's spin.", "The dipolar part is summed over the spin density of the run without spin–orbit coupling. It leaves out each atom's field on itself, taking an atom to be all the points that lie nearest to it.", "In its projected form, r²SCAN sees the spin density only along the direction that is being tested, so a tilt of the spins away from that direction has no exchange field.", "The finest k-mesh has 3,969 points. The directions' energies are summed on it by tetrahedra, which have no smearing but converge more slowly with the k-mesh. The density, the spin and orbital moments and the elements' shares have a Gaussian smearing of 0.1 eV. The PAW data and the cutoff, of 627 eV, are the defaults of the DFT code."]}, "run_times": {"this_property": ["r²SCAN single point (20 atoms, 147 k-points, spin-polarised): 41 s on 8 vCPUs (Intel Xeon).", "NumPy and SciPy, dipolar sum over the spin density: 10 s on 8 vCPUs (Intel Xeon).", "r²SCAN single point with force-theorem magnetic anisotropy, continued from the converged state, 2 runs (20 atoms, 147 k-points, spin-polarised): 6.5 min (1,176-point k-mesh for the non-self-consistent bands) and 14 min (3,969-point k-mesh for the non-self-consistent bands) on 8 vCPUs (Intel Xeon).", "Together these used 2.8 vCPU-hours."]}}